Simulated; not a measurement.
{"formula": "RbZr2(PO4)3", "space_group": "R-3c", "property": "effective masses", "method": {"name": "r²SCAN without spin–orbit coupling or phonons, as the bare bands' conductivity masses, averaged over each edge's carriers at 300 K", "program": "The DFT code and BoltzTraP2 26.3.1"}, "notes": ["A carrier's mass is the harmonic mean over directions.", "The distance to the next band is the least at one k-point, among the states within 0.1 eV of the edge.", "Coordinates of k are in the reciprocal axes of the conventional cell.", "The remaining notes are on the crystal's structure and ground state.", "The gap in r²SCAN is typically 20 to 30% too narrow, by our tests."], "caution": "Some of these results are doubtful; see the notes after them.", "values": {"electron_mass_mₑ": 5.8, "electron_masses_by_direction_mₑ": {"in the ab plane": 7.3, "along c": 4.1}, "electron_density_of_states_mass_mₑ": 7.1, "effective_density_of_conduction_states_at_300_K_per_cm3": 4.7e+20, "conduction_bottom_at": "near k = (0, 0, 0.81)", "distance_to_the_next_conduction_band_eV": 0.0, "hole_mass_mₑ": 3.0, "hole_masses_by_direction_mₑ": {"in the ab plane": 2.4, "along c": 6.4}, "hole_density_of_states_mass_mₑ": 2.9, "effective_density_of_valence_states_at_300_K_per_cm3": 1.3e+20, "valence_top_at": "Γ", "distance_to_the_next_valence_band_eV": 0.0}, "structure": {"cell": {"a": 8.707, "c": 24.529}, "sites": [["Rb", "6b", 0, 0, 0], ["Zr", "12c", 0, 0, 0.1511], ["P", "18e", 0.2848, 0, 0.25], ["O", "36f", 0.0262, 0.2017, 0.9004], ["O", "36f", 0.0548, 0.2143, 0.2009]], "relaxed_in": "r²SCAN", "starting_structure": "a calculated one from the Materials Cloud three-dimensional crystals database, as copied in the data set Massive Atomic Diversity"}, "ground_state": {"method": "r²SCAN", "program": "dft", "energy_above_hull_meV_per_atom": 0, "magnetic_order": "none"}, "notes_on_the_results": {"on_the_method": {"known_error": "We have no test on bands as narrow as its electrons' and holes', whose masses depend strongly on the functional, and whose real carriers often hop as small polarons."}}, "run_times": {"this_property": ["r²SCAN single point with band energies, 6 runs (36 atoms, 25 k-points): from 13 s (bands at 17 k-points) to 88 s (bands at 320 k-points) on 16 vCPUs (AMD EPYC), summing to 4.7 min.", "r²SCAN single point with band energies (36 atoms, 25 k-points, bands at 1 k-point): 14 s on 4 vCPUs (AMD EPYC).", "BoltzTraP2, band interpolation and Boltzmann transport (36 atoms, 18 bands, 367 irreducible k-points): 10 s on 4 vCPUs (AMD EPYC).", "Together these used 77 vCPU-minutes."]}}